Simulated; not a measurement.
{"formula": "SrCu2SiS4", "space_group": "I-42m", "property": "piezoelectric response", "method": {"name": "r²SCAN, from the Berry phases and stresses of strained cells, the Born charges and the vibrations at Γ, at 0 K", "program": "dft", "known_error": "In our tests of r²SCAN on three crystals like wurtzite, d₃₃ was 2 to 20% from the measured one, and a soft crystal's coefficients, or those whose electrons' and atoms' parts largely cancel, can be much further off."}, "notes": ["The coefficients are the independent ones of one domain, in Voigt's notation, with x along a and y in the plane of a and b. e is for a held strain, and d for a free crystal. Both change sign in the inverted crystal.", "The remaining notes are on the crystal's structure and ground state.", "r²SCAN puts Cu's and Ag's filled d levels too high, so such a compound's gap is typically 0.6 to 1.1 eV too narrow, and can close."], "structure": {"cell": {"a": 6.21, "c": 8.189}, "sites": [["Sr", "2a", 0, 0, 0], ["Cu", "4d", 0, 0.5, 0.25], ["Si", "2b", 0, 0, 0.5], ["S", "8i", 0.1953, 0.1953, 0.3467]], "relaxed_in": "r²SCAN", "starting_structure": "a calculated one from the Alexandria database"}, "values": {"largest_longitudinal_e_C_per_m2": 0.33, "largest_longitudinal_d_pC_per_N": 5.1, "largest_shear_d_pC_per_N": 8.9, "size_of_hydrostatic_d_pC_per_N": 0.0, "largest_longitudinal_g_mV_m_per_N": 55.5, "largest_thickness_coupling_k2_percent": 1.0, "largest_shear_thickness_coupling_k2_percent": 2.8, "largest_clamped_film_e31f_C_per_m2": 0.36, "largest_harvesting_figure_GPa": 1.4, "e_C_per_m2": {"e14": -0.26, "e36": -0.32}, "d_pC_per_N": {"d14": -8.8, "d36": -8.9}, "elastic_constants_GPa": {"C11": 112, "C12": 72.4, "C13": 55.6, "C33": 58.6, "C44": 29.9, "C66": 35.7}}, "ground_state": {"method": "r²SCAN", "program": "dft", "energy_above_hull_meV_per_atom": 31, "magnetic_order": "none"}, "notes_on_the_results": {"notes": ["The longitudinal e is largest in size along (x, y, z) = (0.58, 0.58, 0.58), at −0.33 C/m². Of that, +0.48 comes from the electrons with the atoms held, and −0.81 from the atoms' shifts.", "A plate's most nearly longitudinal thickness vibration has a coupling k² of up to 1.0%, with the plate's normal along (x, y, z) = (0.53, 0.53, 0.66). Along it, the static permittivity with the cell held is 10.1, and the stiffness against stretching is 109 GPa. A shear thickness vibration's k² is up to 2.8%, with the normal along (x, y, z) = (0.69, 0.00, 0.72). Its motion is along (x, y, z) = (0.00, 1.00, 0.00), with an e of 0.29 C/m² in size and a stiffness at zero field of 32.7 GPa. The static permittivity along that normal is 10.1.", "In a film that its substrate holds in the plane, the transverse coefficient e₃₁,f, which is the charge on its faces for a stretch in the plane, is up to 0.36 C/m² in size, with the film's normal along (x, y, z) = (0.54, 0.54, 0.65). With that normal, e₃₁,f is +0.36 C/m² for a stretch along (x, y, z) = (0.71, −0.71, 0.00), against +0.26 for one across that. Of the +0.36, −0.51 comes from the electrons with the atoms held, and +0.87 from the atoms' shifts. The harvesting figure e₃₁,f²/ε is up to 1.4 GPa, with the normal along (x, y, z) = (0.54, 0.54, 0.65), where the film's relative permittivity is 10.2.", "In size, the largest longitudinal d is 5.1 pC/N, along (x, y, z) = (0.58, 0.58, 0.58). The largest voltage coefficient g of a plate with electrodes on its faces, which is d over the free crystal's permittivity, both along its normal, is 55.5 mV m/N, along (x, y, z) = (0.58, 0.58, 0.58). The largest shear coefficient of any cut is 8.9 pC/N in size, with the field along c, and the shear in the plane normal to the field. The crystal isn't polar, so an equal pressure on all sides gives no polarisation."]}, "run_times": {"this_property": ["r²SCAN DFPT Γ-point phonons, permittivity and Born charges with their ground state (8 atoms, 5×5×5 k-mesh, further k-points of its own for the field's response): 23 s on 16 vCPUs (AMD EPYC).", "r²SCAN single point with Berry-phase polarisation, 5 runs (8 atoms, 6×6×6 k-mesh): 14 to 28 s each on 4 vCPUs (Intel Xeon), summing to 1.9 min.", "Together these used 14 vCPU-minutes."]}}